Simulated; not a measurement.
{"formula": "YNi3Zn2", "space_group": "Cmmm", "property": "orbital make-up of the electronic states", "method": {"name": "r²SCAN, with Löwdin's projections of the states", "program": "our DFT code", "known_error": "In our tests on 61 crystals, our DFT code and VASP agreed within 0.05 eV on a centre and 1 point on a share nine times in ten, but another choice of orbitals often changes a share by 10 to 60% of itself, and typically moves a centre by 0.1 eV, or by 0.3 for an early metal's d and 0.7 for a metal's p."}, "notes": ["Our DFT code projects the states on free atoms' orbitals, made orthogonal by Löwdin's method, and our own script averages over energy, so counts and shares are approximate.", "A shell's centre is the mean energy of the middle 80% of its filled states, over all its element's atoms, and its marks are the means around their 10% and 90% points. Its count includes its share of the bonds, so a formally empty shell has one too.", "In our tests against measurement (in arXiv:1505.05245 and arXiv:2007.11150), r²SCAN put the d states of Zn and Cd 1.6 to 3.2 eV too high.", "Energies are from the Fermi level, and states are counted down to −12 eV, or −17 for Y 4d and Zn 3d. A shell may have gaps between its marks, so its centre is a mean and needn't be a level. Weight in a distant band can pull a mark far out, and the centre too.", "Densities of states are of both spins, and are converged to about 5%, except beside narrow peaks and in dips. Those at the Fermi level are averaged over about 0.1 eV, so beside a steep edge they take in its tail.", "The rest of the states lies in shells that aren't named, such as most elements' outer s, or in no orbital, as between the atoms. Most metals' empty p shells aren't projected on, so their neighbours' counts and shares take in part of that weight.", "The d shell of Y is wide enough to take in part of the neighbours' states, so its weight in the filled states and at the Fermi level can be too high."], "structure": {"cell": {"a": 5.046, "b": 8.482, "c": 4.019}, "sites": [["Y", "2a", 0, 0, 0], ["Ni", "2c", 0.5, 0, 0.5], ["Ni", "4i", 0, 0.3386, 0], ["Zn", "4f", 0.25, 0.25, 0.5]], "relaxed_in": "r²SCAN", "starting_structure": "a guess, made by putting other elements into another crystal's structure, and relaxing or resizing it with learned potentials"}, "values": {"filled_shells": {"Y 4d": {"electrons_per_atom": 2.4, "centre_eV": -2.66, "lower_mark_eV": -6.2, "upper_mark_eV": -0.4}, "Ni 3d": {"electrons_per_atom": 9.0, "centre_eV": -1.8, "lower_mark_eV": -3.1, "upper_mark_eV": -0.8}, "Zn 3d": {"electrons_per_atom": 9.9, "centre_eV": -7.47, "lower_mark_eV": -7.9, "upper_mark_eV": -7.1}}, "states_at_the_fermi_level_per_eV_per_atom": 0.71, "mean_states_per_eV_per_atom_in_ranges_from_the_fermi_level": {"−1.5 to 0 eV": 1.38, "−0.3 to 0 eV": 0.59, "0 to 0.3 eV": 0.54, "0 to 1.5 eV": 0.54}, "shares_at_the_fermi_level_percent": {"Ni 3d": 49, "Y 4d": 22, "Zn 3d": 1, "the rest": 28}, "states_at_the_fermi_level_per_eV_per_atom_of_its_element": {"Y 4d": 0.93, "Ni 3d": 0.7, "Zn 3d": 0.022}}, "ground_state": {"method": "r²SCAN", "program": "our DFT code", "energy_above_hull_meV_per_atom": 0, "magnetic_order": "none"}, "notes_on_the_results": {"notes": ["Within 1.5 eV of the Fermi level the density of states, per eV and atom and averaged over about 0.1 eV, is highest (3.17) at −0.85 eV. It stays above half of that from −1.23 to −0.73 eV. Within 1.5 eV of the Fermi level it is lowest (0.32) at −0.35 eV."]}, "run_times": {"this_property": ["Our DFT code, r²SCAN single point with density of states (6 atoms, 576 k-points, 3,600-point k-mesh for the density of states): 16 s on 16 vCPUs (AMD EPYC)."]}}